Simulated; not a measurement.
{"formula": "Na2Se2", "space_group": "P6_3/mmc", "property": "surface energy and band edges", "of": {"face": "(0 0 0 1)", "termination": "half a plane of Na, with Se at 1.45 Å beneath it as cut"}, "method": {"name": "r²SCAN+rVV10 on a slab, with HSE06 for the band edges that are marked so", "program": "dft", "known_error": "In our tests on ten faces, ionisation energies were on average 0.4 eV off in HSE06 and 0.8 in r²SCAN, and up to 1.1 and 1.7 too low (MgO), and seven faces' affinities 0.3 and 0.4 eV off on average, and up to 0.9 and 1.2; the surface energy is untested."}, "notes": ["The cut leaves half of one plane on each side, and a face that ends in a whole plane can have very different values.", "The cut breaks 16.2 Na–Se (3.04 Å) bonds per nm², for the two new faces together.", "The slab is bare and stoichiometric. A learned potential (PET-OMat) chose its cut and starting positions, from which r²SCAN+rVV10 relaxed it, with its middle held. A reconstruction may have been missed."], "caution": "The crystal's structure or ground state is in some doubt; see the notes after the results.", "values": {"surface_energy_J_per_m2": 0.47, "ionisation_energy_eV": 3.57, "electron_affinity_eV": 2.75, "ionisation_energy_hse06_eV": 3.89, "electron_affinity_hse06_eV": 2.48, "gap_at_face_eV": 0.82, "tensile_surface_stress_averaged_over_directions_N_per_m": -0.5, "outer_atoms_move_out_from_slab_middle_A": {"Na": -0.63}}, "structure": {"cell": {"a": 4.626, "c": 10.668}, "sites": [["Na", "2a", 0, 0, 0], ["Na", "2c", "1/3", "2/3", 0.25], ["Se", "4f", "1/3", "2/3", 0.6354]], "relaxed_in": "r²SCAN+rVV10", "starting_structure": "a calculated one from the Materials Project", "slab": {"atoms": 32, "thickness_A": 21.3, "surface_cell": {"a": 4.63, "b": 8.01, "gamma": 90.0}}}, "ground_state": {"method": "r²SCAN+rVV10", "program": "dft", "energy_above_hull_meV_per_atom": 0, "magnetic_order": "none"}, "notes_on_the_results": {"notes": ["The remaining notes are on the crystal's structure and ground state.", "Only estimates put some other structures of this formula higher, so one may still be lower. They rest partly on a stored DFT result in the DFT code's r²SCAN, shifted by a fit to the scale of the DFT code's r²SCAN+rVV10, and partly on a structure that a learned potential relaxed, and DFT didn't.", "At its size, the gap in r²SCAN+rVV10 is typically 20 to 40% too narrow, by our tests, and can be under half the real one."]}, "run_times": {"this_property": ["The learned potential PET-OMat, first guess at the structure, which DFT may not use (8 atoms): 9 s on 4 vCPUs (Intel Xeon).", "The learned potential PET-OMat, screening and relaxations of candidate slabs, 3 runs (at most 128 atoms): from 28 s (1 face) to 5.5 min (14 faces) on 16 vCPUs (AMD EPYC), summing to 7.2 min.", "r²SCAN+rVV10 relaxation in a fixed cell, 6 runs (cell with vacuum): from 14 s (24 atoms, 15 k-points, 4 steps) to 92 s (80 atoms, 6 k-points, 4 steps) on 16 vCPUs, summing to 3.5 min.", "r²SCAN+rVV10 single point, 9 runs: from 11 s (16 atoms, 112 k-points) to 1.7 min (80 atoms, 12 k-points, cell with vacuum) on 16 vCPUs (Intel Xeon), summing to 4.3 min.", "r²SCAN+rVV10 single point, 3 runs: from 14 s (8 atoms, 189 k-points) to 27 s (24 atoms, 8 k-points, cell with vacuum) on 4 vCPUs (Intel Xeon), summing to 59 s.", "r²SCAN+rVV10 single point with band energies, 3 runs (cell with vacuum): from 44 s (40 atoms, 21 k-points, bands at 18 k-points) to 2.7 min (80 atoms, 12 k-points, bands at 14 k-points) on 16 vCPUs (Intel Xeon), summing to 4.4 min.", "r²SCAN+rVV10 single point with band energies, 2 runs (8 atoms, bands at 1 k-point): 4 s (108 k-points) and 5 s (147 k-points) on 4 vCPUs (Intel Xeon).", "HSE06 single point, 4 runs: from 14 s (8 atoms, 108 k-points) to 1.9 min (48 atoms, 4 k-points, cell with vacuum) on 16 vCPUs (Intel Xeon), summing to 4.0 min.", "Together these used 6.3 vCPU-hours.", "These runs were for 3 cuts of its faces together."]}}